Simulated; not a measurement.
{"formula": "Ba2Nd2Co4O11", "space_group": "P2/m", "property": "electric field gradients and quadrupole couplings", "method": {"name": "r²SCAN+U (U = 2.3 eV on Co)", "program": "our DFT code", "known_error": "In our tests on 74 crystals, none a known magnet or with a U, 83 quadrupole couplings lay typically 10% from the measured ones, but small ones can be far off, and in four salts with nearly degenerate d orbitals Fe's Mössbauer splittings were mostly 1.6 to 3 times too large."}, "notes": ["The gradients are for atoms at rest. Vzz is the tensor's principal value of largest size. A coupling is the size of eQVzz/h, for the isotope's tabulated quadrupole moment Q (Stone, IAEA, INDC(NDS)-0833, 2021). A site's number counts its element's sites in the structure's order.", "The gradients are those of the magnetic state, whose order, uneven filling of the orbitals or slight distortion can give a site a gradient or an asymmetry that the structure's symmetry forbids. Where it makes a site's atoms differ, the largest is given. An NQR line leaves out the hyperfine field of that order, which would split it.", "In our tests on five metals of lanthanides with 4f in the core, each relaxed in both codes, our DFT code's and VASP's gradients at atoms other than the lanthanide and Pt differed by up to a quarter, and small ones and their asymmetries by more.", "Any hyperfine field from the 4f moments of Nd is left out.", "The remaining notes are on the crystal's structure and ground state.", "A real form can lie above another if it is made at high pressure or temperature. DFT can also misrank two forms, as r²SCAN puts rutile above anatase, and hcp Co above bcc.", "Nd is calculated as trivalent, with its 4f electrons held in the core, so their moment and levels are left out. Its PAW file is pslibrary's, regenerated with an added f projector that was set by agreement with VASP.", "r²SCAN+U can choose the wrong magnetic order, or give one to a crystal that really has none.", "With a U, an order of the d orbitals can distort a crystal far more than it really does."], "caution": "Some of these results are doubtful; see the notes after them.", "structure": {"cell": {"a": 7.672, "b": 3.935, "c": 7.871, "beta": 90.18}, "sites": [["Ba", "2m", 0.0002, 0, 0.7511], ["Nd", "2m", 0.4982, 0, 0.7699], ["Co", "2n", 0.2513, 0.5, 0.001], ["Co", "2n", 0.2535, 0.5, 0.4991], ["O", "1b", 0, 0.5, 0], ["O", "1e", 0.5, 0.5, 0], ["O", "1f", 0, 0.5, 0.5], ["O", "2m", 0.2691, 0, 0.9998], ["O", "2m", 0.3021, 0, 0.5011], ["O", "2n", 0.2937, 0.5, 0.7278], ["O", "2n", 0.2989, 0.5, 0.2731]], "relaxed_in": "r²SCAN+U (U = 2.3 eV on Co)", "starting_structure": "a measured one from the Crystallography Open Database"}, "values": {"sites": {"Ba": {"Vzz_1e21_V_per_m2": -6.3, "asymmetry": 0.83, "isotope": "137Ba", "quadrupole_coupling_size_MHz": 36.0, "highest_NQR_line_MHz": 19.9}, "Nd": {"Vzz_1e21_V_per_m2": null}, "Co1": {"Vzz_1e21_V_per_m2": -11.1, "asymmetry": 0.19, "Vzz_axis": "at 87° to its shortest bond (to O)", "isotope": "59Co", "quadrupole_coupling_size_MHz": 112, "highest_NQR_line_MHz": 24.0}, "Co2": {"Vzz_1e21_V_per_m2": 8.72, "asymmetry": 0.02, "Vzz_axis": "towards a neighbouring O", "isotope": "59Co", "quadrupole_coupling_size_MHz": 88.6, "highest_NQR_line_MHz": 19.0}, "O1": {"Vzz_1e21_V_per_m2": 9.95, "asymmetry": 0.12, "isotope": "17O", "quadrupole_coupling_size_MHz": 6.16, "highest_NQR_line_MHz": 1.84}, "O2": {"Vzz_1e21_V_per_m2": 9.48, "asymmetry": 0.18, "isotope": "17O", "quadrupole_coupling_size_MHz": 5.87, "highest_NQR_line_MHz": 1.75}, "O3": {"Vzz_1e21_V_per_m2": 10.5, "asymmetry": 0.49, "isotope": "17O", "quadrupole_coupling_size_MHz": 6.48, "highest_NQR_line_MHz": 1.87}, "O4": {"Vzz_1e21_V_per_m2": 9.24, "asymmetry": 0.04, "isotope": "17O", "quadrupole_coupling_size_MHz": 5.72, "highest_NQR_line_MHz": 1.71}, "O5": {"Vzz_1e21_V_per_m2": 10.3, "asymmetry": 0.28, "isotope": "17O", "quadrupole_coupling_size_MHz": 6.38, "highest_NQR_line_MHz": 1.88}, "O6": {"Vzz_1e21_V_per_m2": 7.27, "asymmetry": 0.41, "isotope": "17O", "quadrupole_coupling_size_MHz": 4.5, "highest_NQR_line_MHz": 1.31}, "O7": {"Vzz_1e21_V_per_m2": 6.47, "asymmetry": 0.55, "isotope": "17O", "quadrupole_coupling_size_MHz": 4.01, "highest_NQR_line_MHz": 1.14}}}, "ground_state": {"method": "r²SCAN+U", "program": "our DFT code", "energy_above_hull_meV_per_atom": 17, "magnetic_order_without_4f_moments": "antiferromagnetic"}, "notes_on_the_results": {"notes": ["In 10²¹ V/m², Vzz comes out as +2.83 (asymmetry 0.33) at Nd. That isn't given as a value, since the 4f electrons are frozen as a round shell, which leaves out their own gradient.", "By Löwdin's projections, Co1's d orbitals hold 7.17 electrons, and dxy + dx²−y² − (dxz + dyz)/2 − dz² is −0.55, with z along the axis of Vzz; Co2's d orbitals hold 6.96 electrons, and dxy + dx²−y² − (dxz + dyz)/2 − dz² is +0.62, with z along the axis of Vzz. These counts move charge from anions to cations, so they compare only between sites with like neighbours, and to about 0.03 electron. A positive imbalance makes Vzz more positive, but uneven p orbitals, which aren't counted, often outweigh it.", "At Ba, O1, O2, O3, O4, O5, O6 and O7, a coarser mesh of k-points may change the gradient by up to a quarter, or by 0.04 × 10²¹ V/m² where it is small.", "Where the asymmetry is near 1, Vzz's sign and axis say little.", "The remaining notes are on the crystal's structure and ground state.", "The crystal's structure is within 0.1 Å of space group Pmmm.", "The crystal's relaxation began in space group Pmmm with 19 atoms in the primitive cell, and didn't keep that symmetry.", "Another structure of this formula, one from the Materials Project in space group I4/mmm, lies 9 meV per atom below the crystal.", "The electrons with a U may settle in several states, and this is the lowest that a search found in this cell.", "The crystal comes out as a metal with its U, which suits insulators: a U favours moments, and an order of charges or orbitals that would open a gap can be missed."]}, "run_times": {"this_property": ["Our DFT code, r²SCAN+U single point with electric field gradients, 2 runs (38 atoms, spin-polarised): 2.0 min (112 k-points) and 4.2 min (224 k-points) on 16 vCPUs (AMD EPYC).", "Our DFT code, r²SCAN+U single point (38 atoms, 200 k-points, spin-polarised): 4.2 min on 16 vCPUs (AMD EPYC).", "Together these used 2.8 vCPU-hours."]}}